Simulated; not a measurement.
{"formula": "MgHfPdCu", "space_group": "F-43m", "property": "optical response and colour of a metal", "method": {"name": "r²SCAN", "program": "dft", "known_error": "In our tests on 21 metals, its reflectance near 633 nm missed the measured one by 4 percentage points in the median, but by 19 to 28 in copper, TiN and AuAl₂, and in an earlier test by 38 in VN."}, "notes": ["The spectrum is that of independent particles, without local fields or spin–orbit coupling. The free electrons' damping isn't calculated, but taken as 0.1 eV. The transitions between bands are smeared by 0.1 eV, and their lifetimes, which would smooth peaks and dips, are left out.", "A reflectance is a flat surface's at normal incidence, and the colour is that of its mirror reflection in daylight. They and ε are means over polarisations. The film is free-standing and has that mean ε, and the sunlight is AM1.5G. The sphere is far smaller than the wavelength, and a value for a range is a mean over photon energy. The dip is the lowest clear local minimum from 390 to 750 nm, and its place is only rough.", "r²SCAN puts the filled d bands of Cu too high, so any transitions from them begin too low, in a true metal by some tenths of an eV.", "The lowest plasmon is taken as the first energy at which ε₁ rises through zero with an ε₂ under 2, or under 5 if that zero is sharp. The strongest peak of energy loss can lie far higher. Over 8 eV ε₁ often grazes zero, so the plasmon can be many eV wide, and another zero could have counted. Its energy hasn't been tested against measurement."], "structure": {"cell": {"a": 6.404}, "sites": [["Mg", "4a", 0, 0, 0], ["Hf", "4b", 0.5, 0.5, 0.5], ["Pd", "4c", 0.25, 0.25, 0.25], ["Cu", "4d", 0.75, 0.75, 0.75]], "relaxed_in": "r²SCAN", "starting_structure": "a calculated one from the Alexandria database"}, "values": {"unscreened_plasma_energy_of_free_electrons_eV": 5.44, "lowest_plasmon_eV": 13.14, "interband_onset_eV": null, "reflectance_percent": {"450 nm": 36, "550 nm": 35, "633 nm": 52, "650 nm": 55}, "permittivity_at_633_nm": {"ε1": -3.9, "ε2": 6.8}, "dip_in_reflectance": {"wavelength_nm": 560, "reflectance_percent": 35}, "interband_ε2": {"0.5 eV": 108, "0.75 eV": 40, "1 eV": 20, "1.25 eV": 12, "1.5 eV": 9.0, "2 eV": 6.2, "3 eV": 10, "5 eV": 7.6}, "plasmonic_quality_−ε1/ε2_at_633_nm": 0.57, "colour_CIELAB": {"L*": 69, "a*": 8, "b*": 2, "C*": 9}, "sunlight_absorbed_by_an_opaque_piece_percent": 37, "daylight_through_a_10_nm_film_percent": 48, "absorption_of_a_small_sphere_in_water_um2_per_um3": {"400 to 700 nm": 25, "700 to 1350 nm": 6.2}, "mean_interband_ε2_from_800_to_2500_nm": 30}, "ground_state": {"method": "r²SCAN", "program": "dft", "energy_above_hull_meV_per_atom": 45, "magnetic_order": "none"}, "notes_on_the_results": {"notes": ["The mean ε₁ first rises through zero at 2.16 eV, but with an ε₂ of 6.8 that is too damped to count as a plasmon. The lowest zero that is sharp, or has little loss, is the plasmon at 13.14 eV.", "Up to 8 eV, the mean ε₂ of the transitions between bands has local peaks of 11 at 3.5 eV and 9.0 at 5.5 eV. It is already over 1 at 0.3 eV, the lowest energy that is looked at, so no onset is given. A clear window, in which it stays under 1 just above the plasmon, is looked for only where the plasmon lies under 5 eV.", "Between 0.5 and 5 eV, a small sphere of it in water absorbs with its most prominent peak at 2.04 eV, where its cross-section for each volume is 33 μm² per μm³ and ε is −2.4 + 6.5i. By 5 eV that cross-section has risen further, to 47. The sphere's plasmon needs ε₁ near −3.5 and a small ε₂."]}, "run_times": {"this_property": ["r²SCAN single point with independent-particle optics (4 atoms, 1,024 k-points, 69 bands, k·p interpolation between the k-points): 37 s on 4 vCPUs (AMD EPYC)."]}}